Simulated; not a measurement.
{"formula": "Eu2O2S", "space_group": "P-3m1", "property": "magnetic ground state among collinear orders", "method": {"name": "r²SCAN", "program": "dft", "known_error": "On compounds whose moments are Eu's in our tests, it told rightly whether a magnet has a net moment or is an antiferromagnet in 40 of 65, gave a net moment to 25 of the 51 antiferromagnets, and gave moments to all 6 that have no magnetic order. Its competing phases and elements may have used one too. Put on one zero, their energies agreed within 0.13 meV per atom in nine of ten, but about one magnetic run in fifty ended in another state."}, "notes": ["The moments are spins alone, and a site's is that within a sphere whose radius is about 0.4 of its atom's shortest bond.", "The polarisation is averaged over about 0.1 eV.", "r²SCAN can make the volume of a compound of divalent Eu 5% too small. It also binds trivalent Eu too weakly, by about 0.6 eV for each Eu atom beyond its usual error, in our test against measurement.", "r²SCAN can choose the wrong magnetic order in a metal."], "caution": "Some of these results are doubtful; see the notes after them.", "structure": {"cell": {"a": 3.886, "c": 6.721}, "sites": [["Eu", "2d", "1/3", "2/3", 0.2817], ["O", "2d", "1/3", "2/3", 0.6293], ["S", "1a", 0, 0, 0]], "relaxed_in": "r²SCAN", "starting_structure": "a calculated one from the Materials Project"}, "values": {"magnetic_order": "ferromagnetic", "kind_of_order_is_decided_in_this_method": true, "net_moment_μB_per_formula_unit": 12.0, "magnetisation_T": 1.59, "site_moments_μB": {"Eu": 6.02, "O": -0.13, "S": -0.18}, "spin_polarisation_at_fermi_level_percent": 100, "whole_band_gap_of_the_insulating_spin_eV": 3.79, "list_of_orders": [{"order": "parallel spins", "energy_meV_per_magnetic_atom": 0}, {"order": "spins opposed in all of the Eu–Eu pairs at 3.69 Å, none at 4.40 Å and none at 5.87 Å", "energy_meV_per_magnetic_atom": 9.9}, {"order": "spins opposed in none of the Eu–Eu pairs at 3.69 Å, all at 4.40 Å and all at 5.87 Å", "energy_meV_per_magnetic_atom": 16.9}, {"order": "spins opposed in all of the Eu–Eu pairs at 3.69 Å, all at 4.40 Å and all at 5.87 Å", "energy_meV_per_magnetic_atom": 18.4}]}, "ground_state": {"method": "r²SCAN", "program": "dft", "energy_above_hull_meV_per_atom": 0}, "notes_on_the_results": {"notes": ["By their coarse meshes of k-points, the list's energies can be several meV off.", "Its Eu has a moment of about 6 μB, which marks it as trivalent, or nearly so. The real trivalent ion has no moment in its ground state, since its orbital moment, which is left out here, cancels its spin. r²SCAN also puts its one empty majority-spin 4f level at or just above the Fermi level, which closes any real gap or makes it far too narrow.", "The pairs that S bridges at over 140° are Eu–S–Eu at 5.87 Å (180°).", "This is the lowest state found from eight collinear starts. The list's distances and energies, per Eu, are from rougher runs with fewer k-points, on the structure relaxed from parallel spins. With the two compared states relaxed and with the full k-points, the best other state lies 9.8 meV per Eu higher. The list leaves out further states, from +29 up.", "It is a half-metal, with its gap in the minority spin. r²SCAN puts europium's filled 4f states too high, which often closes a gap, and then makes its magnetic order and spin polarisation unreliable. In that functional the crystal's electrons nearly fill whole bands, so the real one may well be a semiconductor."]}}